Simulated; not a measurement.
{"property": "formation energy and charge levels of a defect in a 2D semiconductor or insulator", "host": "monolayer phosphorene (black phosphorus)", "formula": "P", "defect": "the atoms of CH₂ on a site of P", "symbol": "CH₂_P", "series": ["Groups on a site of P, in monolayer phosphorene, with what is put in changing", "Monolayers with CH₂ on the site of an atom, with the host changing"], "method": "Plane-wave PAW DFT in our DFT code, on a free-standing monolayer that repeats only in its plane, with no symmetry and no vibrations. r²SCAN+rVV10 made 84 rough relaxations in a cell of 48 sites at one k-point, from different sites, remade bonds, random moves and net spins, and from the lowest neutral shapes among 120 relaxations in a learned potential. The search had no starts from the learned potential PET-MAD. In 3,051 other cases its starts gave a neutral form over 0.1 eV (4% of a typical gap) below the other first starts' in 1.0%, and such a form of another defect in 2.4%. That test covered only neutral states. r²SCAN+rVV10 relaxed the lowest few at each charge in the main cell of 144 sites at Γ, and HSE06, which has no dispersion here, relaxed the lowest few of those, and each charge's shape at the next. r²SCAN+rVV10 also tried HSE06's lowest. rev-vdW-DF2 relaxed only r²SCAN+rVV10's lowest, or failing that HSE06's. Each of these three functionals has its own lattice, which is held. Forces were brought under 0.025 eV/Å. The charges from −2 to +2 were tried. The screened hybrid is a single point on HSE06's structure. It is r²SCAN with a share of exact exchange that follows the sheet's calculated screening, from 7% at short range to 100% at long range. Spin–orbit coupling is only in the values that name it, which are single points with any moment along the normal. Each listed charge's lowest state in the main cell was tested by our DFT code's search for lower electronic states. A charged cell is corrected to a lone defect by our own form of the dielectric-slab correction (after Komsa and others, Phys. Rev. X 4, 031044), with r²SCAN+rVV10's static polarisabilities and the far atoms' potentials.", "lab_check_and_known_error": "This kind missed its lab check for levels, sites and ionisation energies, and passed it for the type of doping. The levels were measured by tunnelling in Mo and W dichalcogenides on substrates, while these sheets are free, and are themselves uncertain by 0.1 to 0.35 eV. With spin–orbit shifts added, HSE06's one-electron levels missed 21 measured depths by 0.30 eV on average (14% of the gap, against a mark of 10%), mostly by being shallower, and ordered 87% of clearly different pairs rightly. Its charge transition levels missed 12 by 0.29 eV (15%), the screened hybrid's by 0.27 (14%), and both ordered only 55% rightly. HSE06 had the measured type of doping in 24 of 26 cases, and the site, shape or spin in 10 of 14, some of them measured on thicker crystals, and two hosts' ionisation energies missed by 3% on average. Before doubtful measurements were set aside those were 25 of 29, 10 of 15 and, for three hosts, 6%. No formation energy was checked against a measurement. In r²SCAN+rVV10, and mostly in Mo and W dichalcogenides, a cell about twice as large moved formation energies and levels by 0.02 eV on average (under 1% of the mean energy or gap), though a shallow carrier's can move by 0.2. In that functional VASP repeated 49 formation energies to 0.02 eV on average (0.7% of their mean size), and 99 levels to under 0.01 eV (0.3% of the gap). In 59 cases from across this kind, a search with three times the starts found an HSE06 state that was over 0.1 eV lower (4% of a typical gap) at 10 of 195 charges, by up to 0.85 eV, though at none in a Mo or W dichalcogenide.", "definitions": "A defect counts as named while its guests stay near their sites and no other atom leaves its own by most of a bond. Other defects of the same atoms, such as swaps, weren't searched in full. Charge transition levels are thermodynamic, between the lowest shapes and spins found at each charge, and include the weakly screened energy of charging a sheet in vacuum. Of the band gaps, only the screened hybrid's and G₀W₀'s have that energy too, so a level just beyond another method's edge (a negative depth) can be inside a free sheet's gap. The screened hybrid's depths can be a few tenths of an eV too large, as its gap is mostly wider than G₀W₀'s and lacks spin–orbit coupling. A substrate or a dielectric would narrow the gap, and make donors and acceptors shallower. A carrier spreads over the cell if its mean weight on the outer half of the atoms is over 60% of that on all. A charge that is only such a carrier isn't counted, and a method that doesn't hold a charge has no value for its levels. A defect that is positive at mid-gap acts as a donor, and one that is negative as an acceptor, while a neutral one may still be a deep trap. There two charges are given where a level lies within 0.1 eV, and a neutral defect's spread carrier counts as given up. The screening length is 2π times the in-plane polarisability. One-electron levels are Kohn–Sham eigenvalues above that method's valence band, aligned by the far atoms with no charge correction. They're among the ten bands on either side of the last filled one, less those that spread over the cell. Without spin or spin–orbit coupling each holds two electrons. HSE06's solid reservoirs have r²SCAN+rVV10's cells, which are scaled to its own minimum unless they hold layers, chains or molecules. In a limit that is rich in one of the host's elements, the monolayer sets the other's, and no further compound is considered. A method in which the monolayer is unstable against its elements has no such limits. Heights count from the bent sheet, and nearest atoms are in Å from the defect's middle, with z along the normal. Moments are Hirshfeld's. A small v is a vacancy.", "notes": ["At the charge +2, r²SCAN+rVV10 didn't hold a further hole at the defect.", "At the charge -2, r²SCAN+rVV10 didn't hold a further electron at the defect."], "host_values": {"lattice_constants_Å": {"HSE06": [3.284, 4.583], "r²SCAN+rVV10": [3.288, 4.587], "rev-vdW-DF2": [3.309, 4.541]}, "bonds_in_HSE06_Å": {"P–P": [2.2, 2.23]}, "band_gap_eV": {"HSE06": 1.6, "screened hybrid": 2.15, "r²SCAN+rVV10": 1.03, "rev-vdW-DF2": 0.78, "r²SCAN+rVV10 with spin–orbit coupling": 1.03, "G₀W₀ from r²SCAN, on HSE06's structure": 2.18}, "valence_band_from_the_vacuum_eV": {"HSE06": -5.46, "screened hybrid": -5.76, "r²SCAN+rVV10": -5.2, "rev-vdW-DF2": -5.16, "r²SCAN+rVV10 with spin–orbit coupling": -5.2}, "static_screening_length_in_r²SCAN+rVV10_Å": 32.4}, "formation_energy_when_neutral_eV": {"from graphite, H₂ gas and black P": {"HSE06": 0.99, "r²SCAN+rVV10": 0.9, "rev-vdW-DF2": 0.94}, "with P from the monolayer itself": {"HSE06": 1.0, "r²SCAN+rVV10": 0.99, "rev-vdW-DF2": 1.04}}, "charge_with_the_Fermi_level_at_mid_gap": {"HSE06": "0", "screened hybrid": "0", "r²SCAN+rVV10": "0", "rev-vdW-DF2": "0"}, "charges_stable_within_the_gap": {"HSE06": [1, 0, -1], "screened hybrid": [1, 0, -1]}, "charge_transition_levels": [{"transition": "(+1/0)", "caution": "Some of these results are doubtful; see the notes after them.", "from_the_vacuum_eV": {"HSE06": -5.19, "screened hybrid": -5.27, "r²SCAN+rVV10": -5.27, "rev-vdW-DF2": -5.33, "r²SCAN+rVV10 with spin–orbit coupling": -5.27}, "above_the_valence_band_eV": {"HSE06": 0.27, "screened hybrid": 0.49, "r²SCAN+rVV10": -0.07, "rev-vdW-DF2": -0.17, "r²SCAN+rVV10 with spin–orbit coupling": -0.07}, "below_the_conduction_band_eV": {"HSE06": 1.33, "screened hybrid": 1.66, "r²SCAN+rVV10": 1.11, "rev-vdW-DF2": 0.95, "r²SCAN+rVV10 with spin–orbit coupling": 1.1}, "notes_on_the_results": {"caution": ["In HSE06 at the charge +1 the group has parted, so this level includes breaking its bond."]}}, {"transition": "(0/-1)", "from_the_vacuum_eV": {"HSE06": -4.14, "screened hybrid": -4.18, "r²SCAN+rVV10": -4.22, "rev-vdW-DF2": -4.36, "r²SCAN+rVV10 with spin–orbit coupling": -4.22}, "above_the_valence_band_eV": {"HSE06": 1.31, "screened hybrid": 1.58, "r²SCAN+rVV10": 0.97, "rev-vdW-DF2": 0.8, "r²SCAN+rVV10 with spin–orbit coupling": 0.97}, "below_the_conduction_band_eV": {"HSE06": 0.28, "screened hybrid": 0.57, "r²SCAN+rVV10": 0.06, "rev-vdW-DF2": -0.01, "r²SCAN+rVV10 with spin–orbit coupling": 0.06}}], "agreement_of_the_methods": "HSE06, r²SCAN+rVV10 and rev-vdW-DF2 agree on the sign of the formation energy from the elements, and span 0.09 eV, or 9% of the largest. HSE06, screened hybrid, r²SCAN+rVV10 and rev-vdW-DF2 agree on its charge at mid-gap. From the vacuum, the 4 functionals' (+1/0) levels span 0.14 eV, or 9% of HSE06's gap. From the vacuum, the 4 functionals' (0/-1) levels span 0.22 eV, or 14% of HSE06's gap.", "states": [{"charge": 1, "method": "HSE06", "net_spin_μB": 0, "structure": "One C lies 0.39 Å inwards and 0.20 Å sideways from a site of P, with 1 H at 1.10 Å and 3 P at 1.84 and 1.90 (×2) Å. One H lies 0.86 Å beyond the sheet's outer plane of atoms, leaning from its nearest atom, with 1 P at 1.41 Å. One H lies 0.47 Å outwards and 0.45 Å sideways from a site of P, with 1 C at 1.10 Å. Around a taken site of P, P–P has closed from 3.50 to 3.04 Å. The sheet bends by 0.2 Å across the cell.", "Bader_charges_e": ["C -1.39", "H -0.45", "H +0.10"], "one_electron_levels_in_the_gap_eV": {"HSE06": ["1.49: empty, 97% on P", "1.56: empty, 97% on P"], "r²SCAN+rVV10 with spin–orbit coupling": []}, "charge_correction_eV": 0.62, "nearest_atoms": ["C -0.47 -0.39 0.51", "H 0.92 1.43 1.74", "H -0.45 -1.05 1.39", "P 1.06 0.63 0.59", "P -0.47 -1.36 -1.11", "P -1.94 0.80 0.80", "P 2.82 -0.65 0.96", "P -0.45 3.99 0.92", "P 1.17 1.80 -1.29", "P 1.17 -3.68 1.00", "P -2.08 -3.67 1.01", "P -2.08 1.72 -1.23", "P -3.66 -0.61 0.91", "P 2.81 3.99 0.97", "P -2.07 -2.87 -1.08", "P 1.15 -2.87 -1.09"], "next_states_found": [{"higher_by_eV": {"HSE06": 0.59}, "net_spin_μB": 0, "structure": "One C lies 0.21 Å outwards and 0.61 Å sideways from a site of P, with 2 H at 1.10 Å and 2 P at 1.88 Å. From it, that site's other neighbours are 1 P at 3.42 Å. One H lies 0.50 Å inwards and 0.22 Å sideways from a site of P, with 1 C at 1.09 Å. One H lies 1.22 Å outwards and 0.20 Å sideways from a site of P, with 1 C at 1.10 Å. The sheet bends by 0.2 Å across the cell."}]}, {"charge": 0, "method": "HSE06", "net_spin_μB": 1, "structure": "One C lies 0.18 Å outwards and 0.59 Å sideways from a site of P, with 2 H at 1.10 Å and 2 P at 1.87 Å. From it, that site's other neighbours are 1 P at 3.38 Å. One H lies 0.58 Å inwards and 0.17 Å sideways from a site of P, with 1 C at 1.09 Å. One H lies 1.17 Å outwards and 0.08 Å sideways from a site of P, with 1 C at 1.10 Å. The sheet bends by 0.2 Å across the cell.", "largest_moments_μB": ["P 0.47", "P 0.09", "P 0.09"], "Bader_charges_e": ["C -1.01", "H +0.06", "H +0.06"], "one_electron_levels_in_the_gap_eV": {"HSE06": ["1.03: down, empty, 92% on P, 6% on H"], "r²SCAN+rVV10 with spin–orbit coupling": ["0.57: empty"]}, "nearest_atoms": ["C 0.00 0.42 1.15", "H 0.00 -0.34 0.36", "H 0.00 -0.08 2.12", "P 1.58 1.42 1.12", "P -1.58 1.42 1.11", "P 0.00 -1.39 -1.71", "P 3.14 -0.18 0.99", "P -3.14 -0.18 0.99", "P 1.60 2.15 -0.98", "P -1.60 2.15 -0.98", "P 1.70 -2.62 -1.20", "P -1.70 -2.62 -1.20"], "next_states_found": [{"higher_by_eV": {"HSE06": 0.63}, "net_spin_μB": 1, "structure": "One C lies 0.45 Å inwards and 0.24 Å sideways from a site of P, with 1 H at 1.10 Å and 3 P at 1.86 and 1.88 (×2) Å. One H lies 0.69 Å beyond the sheet's outer plane of atoms, leaning from its nearest atom, with 1 P at 1.41 Å. One H lies 0.42 Å outwards and 0.39 Å sideways from a site of P, with 1 C at 1.10 Å. Around a taken site of P, P–P has closed from 3.50 to 2.98 Å. The sheet bends by 0.3 Å across the cell."}]}, {"charge": -1, "method": "HSE06", "net_spin_μB": 0, "structure": "One C lies 0.23 Å outwards and 0.63 Å sideways from a site of P, with 2 H at 1.10 Å and 2 P at 1.86 Å. From it, that site's other neighbours are 1 P at 3.33 Å. One H lies 0.52 Å inwards and 0.14 Å sideways from a site of P, with 1 C at 1.10 Å. One H lies 1.24 Å outwards and 0.14 Å sideways from a site of P, with 1 C at 1.10 Å. The sheet bends by 0.2 Å across the cell.", "Bader_charges_e": ["C -1.06", "H +0.12", "H +0.05"], "one_electron_levels_in_the_gap_eV": {"HSE06": ["0.85: filled, 91% on P, 7% on H"], "r²SCAN+rVV10 with spin–orbit coupling": ["0.64 (×2): filled"]}, "charge_correction_eV": 0.6, "nearest_atoms": ["C 0.00 0.42 1.18", "H 0.00 -0.35 0.39", "H 0.00 -0.07 2.16", "P 1.59 1.39 1.11", "P -1.59 1.39 1.11", "P 0.00 -1.34 -1.65", "P 3.12 -0.23 0.95", "P -3.12 -0.23 0.95", "P 1.59 2.12 -0.99", "P -1.59 2.12 -1.00", "P 1.67 -2.68 -1.29", "P -1.67 -2.68 -1.30", "P 1.61 -3.32 0.86", "P -1.61 -3.32 0.86"], "next_states_found": [{"higher_by_eV": {"HSE06": 0.14}, "net_spin_μB": 0, "structure": "One C lies 0.25 Å inwards and 0.53 Å sideways from a site of P, with 2 H at 1.09 Å and 2 P at 1.84 and 1.86 Å. From it, that site's other neighbours are 1 P at 3.22 Å. One H lies 0.09 Å outwards and 0.52 Å sideways from a site of P, with 1 C at 1.09 Å. One H lies 0.45 Å outwards and 1.34 Å sideways from a site of P, with 1 C at 1.09 Å. The sheet bends by 0.2 Å across the cell."}]}], "lowest_neutral_shapes_of_the_search": [{"method": "r²SCAN+rVV10, roughly, in the small cell", "above_the_lowest_eV": 0.0, "net_spin_μB": 1, "structure": "One C lies 0.16 Å outwards and 0.60 Å sideways from a site of P, with 2 H at 1.10 Å and 2 P at 1.88 Å. From it, that site's other neighbours are 1 P at 3.38 Å. One H lies 0.63 Å inwards and 0.14 Å sideways from a site of P, with 1 C at 1.10 Å. One H lies 1.13 Å outwards and 0.06 Å sideways from a site of P, with 1 C at 1.10 Å."}, {"method": "r²SCAN+rVV10, roughly, in the small cell", "above_the_lowest_eV": 0.34, "net_spin_μB": 1, "structure": "One C lies 0.35 Å inwards and 0.40 Å sideways from a site of P, with 2 H at 1.10 Å and 2 P at 1.85 Å. From it, that site's other neighbours are 1 P at 3.19 Å. One H lies 0.06 Å inwards and 0.65 Å sideways from a site of P, with 1 C at 1.09 Å. One H lies 0.41 Å outwards and 1.13 Å sideways from a site of P, with 1 C at 1.10 Å."}, {"method": "r²SCAN+rVV10, roughly, in the small cell", "above_the_lowest_eV": 0.53, "net_spin_μB": 1, "structure": "One C lies 0.32 Å inwards and 0.15 Å sideways from a site of P, with 1 H at 1.10 Å and 3 P at 1.88 and 1.90 (×2) Å. One H lies 1.56 Å beyond the sheet's outer plane of atoms, leaning from its nearest atom, with 1 P at 1.43 Å. One H lies 0.46 Å outwards and 0.64 Å sideways from a site of P, with 1 C at 1.10 Å. Of the host's atoms, these have drawn apart: P–P from 2.25 to 2.86 Å."}, {"method": "r²SCAN+rVV10, roughly, in the small cell", "above_the_lowest_eV": 0.57, "net_spin_μB": 1, "structure": "One C lies 0.43 Å inwards and 0.25 Å sideways from a site of P, with 1 H at 1.10 Å and 3 P at 1.85 and 1.90 (×2) Å. One H lies 0.71 Å beyond the sheet's outer plane of atoms, leaning from its nearest atom, with 1 P at 1.42 Å. One H lies 0.42 Å outwards and 0.42 Å sideways from a site of P, with 1 C at 1.10 Å. Around a taken site of P, P–P has closed from 3.51 to 2.97 Å."}], "run_times": ["r²SCAN+rVV10 single point in our DFT code (48 atoms): 12 s on 4 vCPUs (AMD EPYC).", "r²SCAN+rVV10 rough relaxations of the search, up to eight in turn, in our DFT code, 17 runs (50 atoms): 54 to 1,293 s each on 4 vCPUs (AMD EPYC 9755).", "relaxations with a learned potential, and not DFT (50 atoms): 10 s on one shared H100.", "r²SCAN+rVV10 single point in our DFT code, 5 runs (144 to 146 atoms): 41 to 220 s each on 16 vCPUs (AMD EPYC, AMD EPYC 9755).", "r²SCAN+rVV10 relaxation in our DFT code, 10 runs (146 atoms): 210 to 728 s each on 16 vCPUs (AMD EPYC 9755, Intel Xeon 6975P-C).", "HSE06 single point in our DFT code (144 atoms): 12 s on one H200.", "HSE06 relaxation in our DFT code, 6 runs (146 atoms): 17 to 65 s each on one H100.", "HSE06 search for a lower electronic state in our DFT code, 3 runs (146 atoms): 38 to 53 s each on one H100.", "r²SCAN+rVV10 search for a lower electronic state in our DFT code, 3 runs (146 atoms): 310 to 459 s each on 16 vCPUs (AMD EPYC 9755).", "screened hybrid single point in our DFT code (144 atoms): 36 s on one H200.", "screened hybrid single point with a search for a lower electronic state in our DFT code, 3 runs (146 atoms): 58 to 192 s each on one H100.", "rev-vdW-DF2 single point in our DFT code (144 atoms): 42 s on 16 vCPUs (AMD EPYC).", "rev-vdW-DF2 relaxation with a search for a lower electronic state in our DFT code, 3 runs (146 atoms): 171 to 509 s each on 16 vCPUs (AMD EPYC 9755).", "r²SCAN+rVV10 spin–orbit single point in our DFT code (144 atoms): 17 s on one H200.", "r²SCAN+rVV10 spin–orbit single point with a search for a lower electronic state in our DFT code, 3 runs (146 atoms): 12 to 32 s each on one H100."]}